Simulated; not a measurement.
{"formula": "LaCo2Zn3", "space_group": "Pmma", "property": "orbital make-up of the electronic states", "method": {"name": "r²SCAN, with Löwdin's projections of the states", "program": "our DFT code", "known_error": "In our tests on 61 crystals, our DFT code and VASP agreed within 0.05 eV on a centre and 1 point on a share nine times in ten, but another choice of orbitals often changes a share by 10 to 60% of itself, and typically moves a centre by 0.1 eV, or by 0.3 for an early metal's d and 0.7 for a metal's p."}, "notes": ["Our DFT code projects the states on free atoms' orbitals, made orthogonal by Löwdin's method, and our own script averages over energy, so counts and shares are approximate.", "A shell's centre is the mean energy of the middle 80% of its filled states, over all its element's atoms, and its marks are the means around their 10% and 90% points. Its count includes its share of the bonds, so a formally empty shell has one too.", "In our tests against measurement (in arXiv:1505.05245 and arXiv:2007.11150), r²SCAN put the d states of Zn and Cd 1.6 to 3.2 eV too high.", "Energies are from the Fermi level, and states are counted down to −12 eV, or −17 for La 5d and Zn 3d. A shell may have gaps between its marks, so its centre is a mean and needn't be a level. Weight in a distant band can pull a mark far out, and the centre too.", "Densities of states are of both spins, and are converged to about 5%, except beside narrow peaks and in dips. Those at the Fermi level are averaged over about 0.1 eV, so beside a steep edge they take in its tail.", "The rest of the states lies in shells that aren't named, such as most elements' outer s, or in no orbital, as between the atoms. Most metals' empty p shells aren't projected on, so their neighbours' counts and shares take in part of that weight.", "The d shell of La is wide enough to take in part of the neighbours' states, so its weight in the filled states and at the Fermi level can be too high.", "The f shell of La is empty in the free atom, so its count is mixed in from other states, and its weight in the filled states and at the Fermi level depends much on the projection.", "The remaining notes are on the crystal's structure and ground state.", "r²SCAN puts the magnetic metals Cr, Fe and Co too low in energy beside many of their compounds, so one that has been made can seem unstable, most of all where that element is among its competing phases.", "r²SCAN can give a metal moments that are too large, or that the real one lacks, and can choose the wrong order."], "values": {"filled_shells": {"La 5d": {"electrons_per_atom": 2.9, "centre_eV": -2.33, "lower_mark_eV": -6.2, "upper_mark_eV": -0.5}, "La 4f": {"electrons_per_atom": 0.2, "centre_eV": -1.59, "lower_mark_eV": -4.6, "upper_mark_eV": -0.3}, "Co 3d": {"electrons_per_atom": 7.9, "centre_eV": -2.08, "lower_mark_eV": -3.5, "upper_mark_eV": -0.7}, "Zn 3d": {"electrons_per_atom": 10.0, "centre_eV": -7.38, "lower_mark_eV": -7.9, "upper_mark_eV": -7.0}}, "states_at_the_fermi_level_per_eV_per_atom": 0.48, "mean_states_per_eV_per_atom_in_ranges_from_the_fermi_level": {"−1.5 to 0 eV": 0.9, "−0.3 to 0 eV": 0.51, "0 to 0.3 eV": 0.7, "0 to 1.5 eV": 0.67}, "shares_at_the_fermi_level_percent": {"Co 3d": 44, "La 5d": 23, "La 4f": 3, "Zn 3d": 1, "the rest": 29}, "states_at_the_fermi_level_per_eV_per_atom_of_its_element": {"La 5d": 0.67, "La 4f": 0.077, "Co 3d": 0.63, "Zn 3d": 0.011}}, "structure": {"cell": {"a": 8.879, "b": 4.173, "c": 5.365}, "sites": [["La", "2e", 0.25, 0, 0.2494], ["Co", "4i", 0.0997, 0, 0.7602], ["Zn", "2b", 0, 0.5, 0], ["Zn", "2d", 0, 0.5, 0.5], ["Zn", "2f", 0.25, 0.5, 0.7461]], "relaxed_in": "r²SCAN", "starting_structure": "a calculated one from the Alexandria database"}, "ground_state": {"method": "r²SCAN", "program": "our DFT code", "energy_above_hull_meV_per_atom": 134, "magnetic_order": "antiferromagnetic"}, "notes_on_the_results": {"notes": ["Within 1.5 eV of the Fermi level the density of states, per eV and atom and averaged over about 0.1 eV, is highest (1.23) at −0.90 eV. Within 1.5 eV of the Fermi level it is lowest (0.43) at −0.05 eV.", "The remaining notes are on the crystal's structure and ground state.", "The crystal's relaxation began in space group P6/mmm with 6 atoms in the primitive cell, and didn't keep that symmetry."]}, "run_times": {"this_property": ["Our DFT code, r²SCAN single point with density of states (24 atoms, 144 k-points, 800-point k-mesh for the density of states, spin-polarised): 2.4 min on 16 vCPUs (AMD EPYC)."]}}